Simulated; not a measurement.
{"formula": "La5Cu2Sb", "space_group": "I4/mcm", "property": "orbital make-up of the electronic states", "method": {"name": "r²SCAN, with Löwdin's projections of the states", "program": "our DFT code", "known_error": "In our tests on 61 crystals, our DFT code and VASP agreed within 0.05 eV on a centre and 1 point on a share nine times in ten, but another choice of orbitals often changes a share by 10 to 60% of itself, and typically moves a centre by 0.1 eV, or by 0.3 for an early metal's d and 0.7 for a metal's p."}, "notes": ["Our DFT code projects the states on free atoms' orbitals, made orthogonal by Löwdin's method, and our own script averages over energy, so counts and shares are approximate.", "A shell's centre is the mean energy of the middle 80% of its filled states, over all its element's atoms, and its marks are the means around their 10% and 90% points. Its count includes its share of the bonds, so a formally empty shell has one too.", "Energies are from the Fermi level, and states are counted down to −12 eV, or −17 for La 5d, Sb 5s and Sb 5p. A shell may have gaps between its marks, so its centre is a mean and needn't be a level. Weight in a distant band can pull a mark far out, and the centre too.", "Densities of states are of both spins, and are converged to about 5%, except beside narrow peaks and in dips. Those at the Fermi level are averaged over about 0.1 eV, so beside a steep edge they take in its tail.", "The rest of the states lies in shells that aren't named, such as most elements' outer s, or in no orbital, as between the atoms. Most metals' empty p shells aren't projected on, so their neighbours' counts and shares take in part of that weight.", "The d shell of La is wide enough to take in part of the neighbours' states, so its weight in the filled states and at the Fermi level can be too high.", "The f shell of La is empty in the free atom, so its count is mixed in from other states, and its weight in the filled states and at the Fermi level depends much on the projection.", "These states are calculated without spin–orbit coupling, which would split Sb 5p."], "caution": "The crystal's structure or ground state is in some doubt; see the notes after the results.", "structure": {"cell": {"a": 8.401, "c": 13.328}, "sites": [["La", "4c", 0, 0, 0], ["La", "16l", 0.1536, 0.6536, 0.1413], ["Cu", "8h", 0.3661, 0.8661, 0], ["Sb", "4a", 0, 0, 0.25]], "relaxed_in": "r²SCAN", "starting_structure": "a calculated one from the Alexandria database"}, "values": {"filled_shells": {"La 5d": {"electrons_per_atom": 2.3, "centre_eV": -1.5, "lower_mark_eV": -3.6, "upper_mark_eV": -0.2}, "La 4f": {"electrons_per_atom": 0.1, "centre_eV": -1.31, "lower_mark_eV": -3.2, "upper_mark_eV": -0.1}, "Cu 3d": {"electrons_per_atom": 9.6, "centre_eV": -3.12, "lower_mark_eV": -3.4, "upper_mark_eV": -2.8}, "Sb 5s": {"electrons_per_atom": 1.5, "centre_eV": -9.39, "lower_mark_eV": -9.5, "upper_mark_eV": -8.8}, "Sb 5p": {"electrons_per_atom": 3.7, "centre_eV": -2.69, "lower_mark_eV": -3.5, "upper_mark_eV": -1.6}}, "states_at_the_fermi_level_per_eV_per_atom": 0.96, "mean_states_per_eV_per_atom_in_ranges_from_the_fermi_level": {"−1.5 to 0 eV": 0.83, "−0.3 to 0 eV": 1.06, "0 to 0.3 eV": 1.03, "0 to 1.5 eV": 1.3}, "shares_at_the_fermi_level_percent": {"La 5d": 73, "La 4f": 7, "Cu 3d": 3, "Sb 5p": 2, "the rest": 14}, "states_at_the_fermi_level_per_eV_per_atom_of_its_element": {"La 5d": 1.12, "La 4f": 0.11, "Cu 3d": 0.13, "Sb 5s": 0.029, "Sb 5p": 0.16}}, "ground_state": {"method": "r²SCAN", "program": "our DFT code", "energy_above_hull_meV_per_atom": 44, "magnetic_order": "ferromagnetic", "kind_of_order_is_decided_in_this_method": false}, "notes_on_the_results": {"notes": ["Within 1.5 eV of the Fermi level the density of states, per eV and atom and averaged over about 0.1 eV, is highest (2.03) at the upper end of that range. Within 1.5 eV of the Fermi level it is lowest (0.063) at the lower end of that range.", "The remaining notes are on the crystal's structure and ground state.", "The magnetic order is undecided, since a rougher run with opposed spins, which are slight within the atomic spheres, ended near or below parallel spins and wasn't followed up. DFT often gives a metal weak moments that the real one lacks, so this one's may not be real."]}, "run_times": {"this_property": ["Our DFT code, r²SCAN single point with density of states, 2 runs (16 atoms, 6×6×6 k-mesh, 10×10×10 k-mesh for the density of states, spin-polarised): 2.9 to 3.5 min each on 16 vCPUs."]}}